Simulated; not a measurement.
{"formula": "AgNi2S4", "space_group": "Fd-3m", "property": "plasma frequency and Fermi velocity", "method": {"name": "r²SCAN", "program": "The DFT code and BoltzTraP2 26.3.1", "known_error": "In our tests on 28 metals, its plasma frequencies missed the measured ones by 13% in the median and were mostly too high, most of all in the magnets Fe and FeSn, at 1.7 and 2.6 times the measured."}, "notes": ["BoltzTraP2 interpolated the bands from 84 irreducible k-points. The sums over the Fermi surface are at 300 K, without spin–orbit coupling. The plasma frequency is Drude's, unscreened. All electrons are taken to have one mean free path λ, which isn't calculated. Correlations that make electrons heavier are left out.", "These are the figures of the magnetic order that is given, and can change much with that order.", "The remaining notes are on the crystal's structure and ground state.", "Without a U, r²SCAN can turn an insulating sulfide or selenide with moments into a metal, as r²SCAN did GaV₄S₈ in our tests, though most such metals had no gap in HSE06 either.", "r²SCAN can give a metal moments that are too large, or that the real one lacks, and can choose the wrong order."], "caution": "The crystal's structure or ground state is in some doubt; see the notes after the results.", "values": {"plasma_frequency_eV": 2.27, "rms_fermi_velocity_1e5_m_per_s": 3.06, "resistivity_times_mean_free_path_1e-16_ohm_m2": 31.9, "spin_polarisation_of_current_percent": 100}, "structure": {"origin_choice": 2, "cell": {"a": 9.837}, "sites": [["Ag", "8a", 0.125, 0.125, 0.125], ["Ni", "16d", 0.5, 0.5, 0.5], ["S", "32e", 0.2673, 0.2673, 0.2673]], "relaxed_in": "r²SCAN", "starting_structure": "a calculated one from the Alexandria database"}, "ground_state": {"method": "r²SCAN", "program": "dft", "energy_above_hull_meV_per_atom": 58, "magnetic_order": "ferromagnetic"}, "notes_on_the_results": {"notes": ["The mean plasma frequency is 2.27 eV for the majority spin and 0.11 eV for the minority spin, which add in squares. In these sums the two spins have 0.35 and 0.00 states per eV and atom. With one relaxation time, the current's spin polarisation is 100%, in favour of the majority spin.", "The remaining notes are on the crystal's structure and ground state.", "The Ni ions lie on a symmetry axis and, by a rough count from the net moment, may have their d level partly filled, and no run started from a Jahn–Teller distortion that alternates from ion to ion. So r²SCAN could have missed a gap that needs such a distortion, or an order of the orbitals or charges."]}, "run_times": {"this_property": ["r²SCAN single point with band energies, 5 runs (14 atoms, 7×7×7 k-mesh, spin-polarised): from 11 s (bands at 20 k-points) to 48 s (bands at 320 k-points) on 16 vCPUs (AMD EPYC), summing to 2.2 min.", "BoltzTraP2, band interpolation and Boltzmann transport, 3 runs (14 atoms, 17 bands): from 5 s (20 irreducible k-points) to 7 s (84 irreducible k-points) on 4 vCPUs (AMD EPYC), summing to 17 s.", "Together these used 36 vCPU-minutes."]}}